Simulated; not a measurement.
{"formula": "CsLiMoO4", "space_group": "P6_3", "property": "refractive index and optical absorption", "method": {"name": "r²SCAN by independent particles, moved to HSE06's gap, without excitons, local fields, phonons or spin–orbit coupling", "program": "dft", "known_error": "In our tests on 54 crystals with direct gaps over 1.2 eV, it missed the refractive index measured below the gap by 3% on average, while Abbe numbers were about a quarter too high, and absorption near the edge was often only half the measured."}, "notes": ["The onsets share the error of HSE06's gap. In our tests on 35 oxides of early transition metals to which it gave over 4 eV, HSE06's gap was always wider than the measured one, mostly an edge of absorption, by 1.0 eV on average.", "The remaining notes are on the crystal's structure and ground state.", "In a wide-gap oxide of Ti, V, Nb, Ta, Mo or W, the gap in r²SCAN is typically 0 to 15% below the measured edge of absorption, by our tests."], "caution": "The crystal's structure or ground state is in some doubt; see the notes after the results.", "values": {"refractive_index_at_long_wavelengths": 1.74, "electronic_permittivity": 3.04, "refractive_index_at_589_nm": 1.77, "birefringence_at_long_wavelengths": 0.002, "birefringence_at_589_nm": 0.002, "abbe_number": 35, "onset_of_direct_absorption_at_1_per_μm_eV": 6.09, "onset_above_band_gap_eV": 0.0, "onset_of_direct_absorption_at_10_per_μm_eV": 6.1, "direct_absorption_at_589_nm_per_μm": 0, "efficiency_of_an_ideal_solar_cell_0.5_μm_thick_by_direct_absorption_percent": 0.0}, "measured": ["Measured on CsLiMoO4 (cubic, point group -43m, F-43m): electronic permittivity 2.468 (single crystal, prism coupling with Sellmeier fit).", "Measured on CsLiMoO4 (F-43m): electronic permittivity 2.47 (from refractive indices by prism coupling, on a single crystal)."], "structure": {"cell": {"a": 5.677, "c": 9.68}, "sites": [["Cs", "2a", 0, 0, 0], ["Li", "2b", "1/3", "2/3", 0.1694], ["Mo", "2b", "1/3", "2/3", 0.785], ["O", "2b", "1/3", "2/3", 0.9677], ["O", "6c", 0.0208, 0.393, 0.7265]], "relaxed_in": "r²SCAN", "starting_structure": "a calculated one from the Open Quantum Materials Database"}, "ground_state": {"method": "r²SCAN", "program": "dft", "energy_above_hull_meV_per_atom": 8, "magnetic_order": "none"}, "notes_on_the_results": {"notes": ["Every transition is moved up by 1.10 eV, which makes the least direct gap 6.09 eV, as in HSE06. That is also its band gap.", "The transition across r²SCAN's least direct gap, at M, is weak: its Kane energy 2|p|²/m is 0.54 eV, as a mean over polarisations (0.00 across c and 1.6 along c). The first transition at that point whose mean Kane energy is 1 eV or more lies 0.51 eV higher. But absorption is strong just above that gap, so the transition across the least direct gap doesn't describe the edge.", "The polarisations' onsets lie close together: their spread, from where one reaches 1 per μm to where all do, is 0.06 eV.", "Up to 13 eV, the mean ε₂, smoothed by 0.1 eV, has peaks of 6.8 at 6.5 eV, 3.5 at 8.4 eV, 5.0 at 9.5 eV and 3.7 at 11.1 eV.", "The remaining notes are on the crystal's structure and ground state.", "The crystal lies 8 meV per atom above another structure of this formula, one from OQMD in space group Cc."]}, "run_times": {"this_property": ["HSE06 single point with band energies (14 atoms, 32 k-points, bands at 4 k-points): 46 s on 16 vCPUs (Intel Xeon).", "r²SCAN single point with independent-particle optics (14 atoms, 75 k-points, 113 bands, k·p interpolation between the k-points): 48 s on 4 vCPUs (Intel Xeon).", "r²SCAN single point with independent-particle optics (14 atoms, 75 k-points, 1 k-point for the optics, 42 empty bands): 25 s on 4 vCPUs (Intel Xeon).", "Together these used 17 vCPU-minutes."]}}